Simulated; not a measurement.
{"formula": "AgMn2SnCl8", "space_group": "P2/m", "property": "relaxed structure and formation energy", "method": {"name": "r²SCAN+U (U = 1.7 eV on Mn)", "program": "dft", "known_error": "On oxides and halides with a U in our tests, it missed measured formation enthalpies by 0.03 eV per atom and volumes by 1% on average. Its competing phases and elements may have used any of our builds. Put on one zero, their energies agreed within 0.13 meV per atom in nine of ten, but about one magnetic run in fifty ended in another state."}, "notes": ["A learned potential took the relaxation's first steps, and DFT finished it. No distortion of lower symmetry was looked for, except any that an order of spins or orbitals brings, so the crystal may be unstable against one.", "The values with spin–orbit coupling rest on a further run, with no atom moved and the spins started along c. All the others leave it out.", "The hull is built from a list of measured and predicted phases of these elements, in the same method. Most of those were relaxed by a learned potential and then loosely by DFT, which in a few left the potential's cell as it was.", "The energies of the metals with a U, and of O₂, F₂ and Cl₂, each have a shift that is fitted to measured formation enthalpies.", "A label such as Cl1 counts that element's sites, in the structure's order.", "The formation energy is relative to fcc Ag, Mn's fitted energy, grey Sn and Cl₂'s fitted energy.", "Our list of phases has no other structure of this formula, so none was compared.", "r²SCAN+U can choose the wrong magnetic order, or give one to a crystal that really has none."], "caution": "Some of these results are doubtful; see the notes after them.", "structure": {"cell": {"a": 6.014, "b": 7.689, "c": 6.307, "beta": 90.37}, "sites": [["Ag", "1a", 0, 0, 0], ["Mn", "2l", 0.5, 0.241, 0.5], ["Sn", "1b", 0, 0.5, 0], ["Cl", "2m", 0.2797, 0, 0.6577], ["Cl", "2n", 0.2736, 0.5, 0.6599], ["Cl", "4o", 0.2441, 0.2583, 0.1766]], "relaxed_in": "r²SCAN+U (U = 1.7 eV on Mn)", "before_relaxation": {"source": "a calculated one from the Alexandria database", "space_group": "P2/m", "cell": {"a": 6.16, "b": 7.654, "c": 6.348, "beta": 91.3}, "sites": [["Ag", "1a", 0, 0, 0], ["Mn", "2l", 0.5, 0.2412, 0.5], ["Sn", "1b", 0, 0.5, 0], ["Cl", "2m", 0.2965, 0, 0.6671], ["Cl", "2n", 0.2961, 0.5, 0.667], ["Cl", "4o", 0.2397, 0.2481, 0.2028]]}}, "values": {"formation_energy_eV_per_atom": -1.231, "energy_above_hull_meV_per_atom": 74, "band_gap_eV": 0.0, "states_at_fermi_level_per_eV_per_atom": 0.06, "unenhanced_sommerfeld_coefficient_mJ_per_K2_per_mol_of_atoms": 0.14, "density_g_per_cm3": 3.53, "volume_Å3_per_atom": 24.31, "magnetic_order": "ferromagnetic", "kind_of_order_is_decided_in_this_method": true, "net_moment_μB_per_formula_unit": 9.01, "formation_energy_with_spin_orbit_eV_per_atom": -1.228, "band_gap_with_spin_orbit_eV": 0.0, "states_at_fermi_level_with_spin_orbit_per_eV_per_atom": 0.06, "dimensions_of_bonding": 3, "is_polar": false, "nearest_neighbours_Å": {"Mn–Cl": 2.49, "Sn–Cl": 2.61, "Ag–Cl": 2.71}, "neighbours": {"Ag": "6 Cl (4 at 2.71 and 2 at 2.75 Å) [AgCl₆ octahedron, angles 86 to 94°]", "Mn": "6 Cl (2 at 2.49, 2 at 2.55 and 2 at 2.62 Å) [MnCl₆ octahedron, angles 81 to 98°]", "Sn": "6 Cl (4 at 2.61 and 2 at 2.71 Å) [SnCl₆ octahedron]", "Cl1": "2 Mn at 2.49 Å (96° apart) and 1 Ag at 2.75 Å", "Cl2": "2 Mn at 2.62 Å and 1 Sn at 2.71 Å", "Cl3": "1 Mn at 2.55 Å, 1 Sn at 2.61 Å and 1 Ag at 2.71 Å"}, "shortest_distances_of_other_pairs_Å": {"Mn–Mn": 3.71, "Ag–Sn": 3.84}, "lowest_mixture_of_other_formulas": [{"formula": "MnCl2", "space_group": "R-3m", "share_of_atoms": 0.5, "formation_energy_eV_per_atom": -1.637, "structure_is_from": "the Materials Project"}, {"formula": "Ag2SnCl6", "space_group": "Pnnm", "share_of_atoms": 0.375, "formation_energy_eV_per_atom": -0.92, "structure_is_from": "OQMD"}, {"formula": "SnCl2", "space_group": "Pnma", "share_of_atoms": 0.125, "formation_energy_eV_per_atom": -1.127, "structure_is_from": "the Materials Project"}], "energy_above_that_mixture_meV_per_atom": 74}, "notes_on_the_results": {"notes": ["The states at the Fermi level are averaged over about 0.1 eV. Its bands overlap so little that this average may be what gives it most of them, so they and the Sommerfeld coefficient are only rough.", "Through its 6 Cl, Ag shares edges with 2 Sn, and corners with 8 Mn. Through its 6 Cl, Mn shares edges with 2 Mn, and corners with 4 Ag and 4 Sn. Through its 6 Cl, Sn shares edges with 2 Ag, and corners with 8 Mn.", "Occupations of the d shells' natural orbitals, out of 1 for each spin, with U = 1.7 eV on Mn: Mn, majority 1.00 × 3, 0.99, 0.98 and minority 0.10, 0.09, 0.03, 0.02 × 2.", "The electrons with a U may settle in several states, and this is the lowest that a search found in this cell.", "Any gap is under 0.05 eV, as the valence and conduction bands touch or nearly do. They are at most 0.01 eV apart.", "With spin–orbit coupling it has no gap, as the valence and conduction bands, of both spins together, touch. Without it there is none, as they touch.", "The crystal comes out as a metal with its U, which suits insulators: a U favours moments, and an order of charges or orbitals that would open a gap can be missed."]}, "run_times": {"relaxation_and_ground_state": ["The learned potential PET-OMat, first guess at the structure, which DFT may not use (12 atoms): 8 s on 4 vCPUs (Intel Xeon).", "r²SCAN+U single point, 4 runs (12 atoms, spin-polarised): from 8 s (3×3×3 k-mesh, light settings) to 23 s (36 k-points) on 4 vCPUs (Intel Xeon), summing to 63 s.", "r²SCAN+U single point, 19 runs (spin-polarised): from 9 s (12 atoms, 120 k-points, light settings) to 59 s (24 atoms, 192 k-points) on 16 vCPUs, summing to 6.7 min.", "r²SCAN+U search for the lowest filling of the orbitals, 2 runs (12 atoms, 8 k-points, spin-polarised, light settings): 20 to 23 s each on 4 vCPUs (Intel Xeon).", "r²SCAN+U relaxation, 7 runs (spin-polarised): from 27 s (24 atoms, 36 k-points, 5 steps) to 2.6 min (24 atoms, 192 k-points, 2 steps) on 16 vCPUs (Intel Xeon), summing to 7.4 min.", "r²SCAN+U single point with band energies, 2 runs (12 atoms, 384 k-points, spin-polarised): 30 s (bands at 10 k-points) and 52 s (bands at 257 k-points) on 16 vCPUs (Intel Xeon).", "r²SCAN+U single point with density of states (12 atoms, 72 k-points, 576-point k-mesh for the density of states, spin-polarised): 53 s on 16 vCPUs (Intel Xeon).", "r²SCAN+U+SOC single point with density of states (12 atoms, 72 k-points, 576-point k-mesh for the density of states): 9.2 min on 16 vCPUs (Intel Xeon).", "r²SCAN+U+SOC single point with band energies (12 atoms, 72 k-points, bands at 18 k-points): 27 s on 16 vCPUs (Intel Xeon).", "Together these used 7.1 vCPU-hours."]}}